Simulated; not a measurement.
{"formula": "Ba2PuO5(OH)", "space_group": "P1", "property": "magnetic ground state among collinear orders", "method": {"name": "r²SCAN", "program": "dft", "known_error": "On compounds of Ce, Yb and the actinides in our tests, it told rightly whether a magnet has a net moment or is an antiferromagnet in 29 of 41, and gave moments to 30 of 43 that have no magnetic order."}, "notes": ["The moments are spins alone, and a site's is that within a sphere whose radius is about 0.4 of its atom's shortest bond.", "A label such as O2 counts that element's sites, in the structure's order.", "The values with spin–orbit coupling rest on a further run, with no atom moved and the spins started along c. All the others leave it out. A small change in an actinide's spin doesn't show that the coupling matters little.", "A partly filled 5f shell has several states in r²SCAN, and a calculation can end in one that is up to 0.1 eV per atom above the lowest, with another gap and another ranking of the magnetic orders.", "The moments on plutonium are the spins alone, without the orbital moment, which opposes the spin and is usually as large or larger. The real moments on plutonium, and their order, may be quite different, or they may vanish.", "r²SCAN puts the filled 5f levels of plutonium too high and the empty ones too low, so the real gap may be much wider than r²SCAN's, as it was by 1.5 to 2 eV in our tests of three dioxides.", "With spin–orbit coupling a gap in r²SCAN is usually too narrow, so it needn't be nearer the real one than the gap without."], "caution": "Some of these results are doubtful; see the notes after them.", "values": {"magnetic_order": "ferromagnetic", "kind_of_order_is_decided_in_this_method": false, "net_moment_μB_per_formula_unit": 1.0, "magnetisation_T": 0.073, "site_moments_μB": {"Pu": 1.07, "O2": -0.08, "O3": -0.05, "O4": -0.06, "O5": -0.06, "O6": -0.06}, "with_spin_orbit": {"sizes_of_spin_moments_μB": {"Pu": 1.0}, "net_spin_moment_μB_per_formula_unit": 0.97}, "without_it_on_the_same_k_points": {"sizes_of_spin_moments_μB": {"Pu": 1.07}, "net_spin_moment_μB_per_formula_unit": 1.0}, "list_of_orders": [{"order": "spins opposed in all of the Pu–Pu pairs at 5.68 Å, all at 5.94 Å and all at 6.18 Å", "energy_meV_per_magnetic_atom": -0.3}, {"order": "spins opposed in all of the Pu–Pu pairs at 5.68 Å, all at 5.94 Å and none at 6.18 Å", "energy_meV_per_magnetic_atom": -0.2}, {"order": "spins opposed in none of the Pu–Pu pairs at 5.68 Å, all at 5.94 Å and all at 6.18 Å", "energy_meV_per_magnetic_atom": -0.2}, {"order": "spins opposed in all of the Pu–Pu pairs at 5.68 Å, none at 5.94 Å and all at 6.18 Å", "energy_meV_per_magnetic_atom": -0.1}, {"order": "parallel spins", "energy_meV_per_magnetic_atom": 0}]}, "structure": {"cell": {"a": 5.684, "b": 5.945, "c": 6.333, "alpha": 92, "beta": 118.4, "gamma": 116.12}, "sites": [["Ba", "1a", 0, 0, 0], ["Ba", "1a", -0.0027, 0.5401, 0.4775], ["Pu", "1a", 0.4974, 0.2686, 0.7345], ["O", "1a", 0.0124, 0.5298, 0.0658], ["O", "1a", 0.0517, 0.0446, 0.4342], ["O", "1a", 0.3892, 0.4237, 0.9218], ["O", "1a", 0.4319, 0.9847, 0.8873], ["O", "1a", 0.5698, 0.5543, 0.5875], ["O", "1a", 0.6281, 0.1283, 0.5676], ["H", "1a", 0.1903, 0.5656, 0.056]], "relaxed_in": "r²SCAN", "starting_structure": "a calculated one from the Alexandria database"}, "ground_state": {"method": "r²SCAN", "program": "dft", "energy_above_hull_meV_per_atom": 25}, "notes_on_the_results": {"notes": ["By their coarse meshes of k-points, the list's energies can be several meV off.", "The lowest orders that were compared lie within 1 meV per magnetic atom of each other, so in this method the crystal would order only below about 10 K, if at all, unless other pairs of spins couple more strongly.", "The magnetic order is undecided, since the lowest states are too close to rank with confidence. One of them has opposed spins and no net moment, and the values are for another.", "No state is clearly lower than this one, of those found from nine collinear starts. The list's distances and energies, per Pu, are from rougher runs with fewer k-points, on the structure relaxed from parallel spins. With the full k-points, and relaxed only where that promised a gain, the best other state lies 0.3 meV per Pu lower. That is so slight that parallel spins are shown by convention. The gap depends on the order: in r²SCAN and on the same k-points, another state, with opposed spins and no net moment, has a gap that is 0.09 eV wider. The list leaves out further states, from −0.1 up."]}}